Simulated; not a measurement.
{"material": "amorphous SiO₂/largely crystalline HfO₂ with an oxide layer of 50% Li and 50% Sr", "family": "dipole layers between amorphous silica and largely crystalline hafnia", "design": {"dopant": "Sr", "codopant": "Li", "share": 50}, "added_cations_1e14_per_cm2": {"Li": 3.63, "Sr": 3.63}, "method": "Learned potentials made this structure. NEP89 quenched the two films, and PET-MAD relaxed them, and then, with every mass set to 25 u, melted the middle of the stack at 5000 K, held it at 3200 K for 4.5 ps, cooled it to 1400 K in 9 ps and then to 100 K, and relaxed it. r²SCAN at 500 eV (PAW, Γ point, dipole correction) then relaxed it for up to 12 steps, towards 0.12 eV/Å. Atoms tagged 0 stayed where the potentials put them, and those tagged 2 moved as one body. The undoped stacks' and crystalline oxides' values were calculated beforehand in the DFT code, with the same PAW files. A threshold shift is the vacuum step of a blank, which is the same stack with a layer of HfO₂, less this stack's.", "check_against_measurements": "This method missed its check: for six elements, differences between mean shifts were 0.32 V off, where 0.25 was allowed and predicting no change gives 0.44. That supports a large change's direction, and not its size. The other quantities are unchecked. No measured shift was compared for Li. Measured with Sr alone, in other stacks: the most negative of five caps of unknown dose (Kirsch et al., Applied Physics Letters, 2008), whose shifts were 0.25 to 0.6 V in size (Sivasubramani et al., VLSI Symposium 2007).", "limits": "There is no silicon channel, gate metal or fixed charge, and the layer was put at the interface by hand. The potentials have no explicit long-range electrostatics. PET-MAD's energies favour large dipoles more than r²SCAN's do, so it probably exaggerates differences between layers. The slab's free faces can set its gap. The melt's height is fixed by an assumed volume for each oxide, which the added thickness mostly repeats.", "note": "This is one small glass. Its step scatters from glass to glass by 0.6 to 1.2 V, depending on the layer, so only the mean of many is a prediction. A state's shares are as the DFT code divides it among the atoms, and another division would give other shares.", "zero_of_the_shifts": "The blank only adds HfO₂ to HfO₂, which should shift nothing, yet its vacuum step lies 0.26 ± 0.05 V from that of the stack with no layer, for an unknown cause. So the zero of these shifts is unsure by about that much, and those from the blank were mostly more negative than the measured ones.", "threshold_shift_of_all_cells_V": {"mean": -0.884, "standard_error": 0.082, "cells": 128, "mean_from_the_stack_with_no_layer": -0.619}, "r2SCAN": {"vacuum_step_hafnia_less_silica_eV": -0.04, "slab_gap_eV": 4.075, "highest_filled_state_shares": {"Si": 0.02, "O": 0.95, "Hf": 0.01, "Sr": 0.02, "Li": 0.0}, "lowest_empty_state_shares": {"Si": 0.23, "O": 0.69, "Hf": 0.02, "Sr": 0.05, "Li": 0.01}, "threshold_shift_V": -1.801, "largest_force_left_eV_per_angstrom": 0.786, "dopants": {"Li": {"effective_coordination_number": 3.31, "oxygen_bond_angstrom": 1.938, "share_of_its_oxygens_on_Si": 0.46, "share_of_its_oxygens_on_Hf": 0.69}, "Sr": {"effective_coordination_number": 5.49, "oxygen_bond_angstrom": 2.523, "share_of_its_oxygens_on_Si": 0.74, "share_of_its_oxygens_on_Hf": 0.47}}, "Si_O_Si_bridges": 41, "oxygens_on_one_Si": 14, "O_O_bonds": 0}, "structure_from_the_learned_potentials": {"cell_angstrom": [10.5, 10.5, 28.0], "elements": "Si O O O O Si Si O O O Si O Si O O Si Si O Si Si O O O O O O O Si O O Si O O O O O O O Si O Si Si O O Si O Si O O O O Si O O O O Si O O O Si O O Si O O Si O O Si Si Si O O O O Hf O O Hf Hf O O O O O Hf O O O O O Hf O O O Hf O O O O O O Hf O O Hf Hf Hf O O O O O Hf O O Hf Hf Hf O O Hf O O Hf O O O O Hf Hf O O Hf O Hf O Hf Hf O Hf Hf O O Sr O Li Li O Li Sr O O Sr Sr Li O", "tags": "11111010010010001101010101001101001111001001101010010010000111100101101111211121121112111212112221221111212212122111111222222121212211222212222211111111111111", "positions_angstrom": [[10.444, 4.25, 13.882], [7.373, 9.011, 15.272], [3.023, 8.728, 10.274], [7.237, 9.327, 12.502], [0.608, 5.357, 12.749], [1.683, 9.349, 5.856], [9.11, 6.994, 9.519], [3.358, 4.165, 8.452], [4.925, 0.256, 5.613], [8.463, 8.28, 10.25], [9.61, 0.079, 6.04], [5.833, 0.377, 8.08], [4.722, 2.419, 10.944], [0.012, 7.313, 8.732], [5.95, 8.423, 5.284], [5.747, 9.278, 8.35], [7.691, 1.913, 9.911], [4.638, 1.316, 12.033], [7.364, 8.308, 6.128], [5.715, 2.586, 14.923], [2.105, 6.207, 7.699], [0.896, 7.768, 11.438], [8.967, 1.576, 5.862], [8.681, 2.662, 10.923], [4.511, 8.769, 7.405], [5.524, 8.683, 9.797], [7.072, 8.589, 7.711], [4.584, 9.181, 5.811], [7.685, 0.287, 10.24], [1.695, 10.012, 12.298], [1.116, 0.447, 8.161], [8.85, 4.254, 13.795], [8.209, 4.13, 6.552], [3.106, 8.949, 5.133], [4.668, 8.671, 14.087], [4.217, 5.873, 13.66], [6.173, 2.527, 10.112], [9.143, 7.922, 13.603], [8.014, 2.541, 6.784], [8.266, 6.064, 8.453], [4.999, 7.296, 13.383], [0.682, 6.831, 7.328], [0.907, 7.991, 6.249], [9.644, 10.11, 11.918], [7.601, 8.307, 13.811], [1.533, 2.036, 8.146], [8.27, 9.628, 11.229], [8.243, 2.182, 8.356], [1.596, 5.391, 10.249], [2.145, 10.183, 7.168], [6.48, 2.259, 6.376], [1.65, 9.227, 10.898], [10.131, 0.107, 7.598], [10.202, 5.732, 6.672], [0.5, 4.69, 15.354], [7.892, 6.78, 5.959], [8.597, 5.654, 6.903], [3.987, 2.076, 7.186], [8.492, 9.428, 5.72], [9.547, 5.988, 10.748], [4.196, 4.299, 13.113], [3.926, 6.429, 9.5], [5.634, 3.698, 13.712], [5.31, 1.259, 6.817], [0.48, 10.253, 5.162], [3.494, 2.075, 9.855], [3.064, 2.584, 8.384], [1.114, 10.312, 9.708], [4.81, 7.343, 11.766], [2.675, 5.5, 9.019], [4.302, 7.753, 10.337], [0.586, 6.113, 11.338], [0.32, 0.198, 19.157], [5.773, 10.39, 17.177], [2.094, 9.241, 21.053], [4.07, 7.688, 18.395], [7.565, 9.416, 17.318], [6.639, 6.991, 13.577], [9.092, 9.241, 21.052], [0.289, 9.057, 13.581], [2.29, 6.73, 18.743], [3.844, 8.915, 22.866], [3.838, 5.22, 19.23], [1.008, 8.182, 15.239], [9.391, 8.296, 17.579], [2.09, 1.269, 20.852], [0.366, 4.222, 17.386], [0.341, 5.639, 19.065], [7.39, 5.322, 19.233], [5.593, 3.99, 21.052], [6.06, 1.1, 14.474], [9.094, 3.993, 21.055], [5.542, 6.459, 18.756], [2.893, 3.579, 13.565], [3.843, 1.222, 22.806], [0.342, 6.474, 22.817], [3.845, 10.354, 21.336], [9.087, 0.275, 17.053], [7.344, 6.473, 22.811], [2.094, 3.993, 21.05], [1.51, 8.314, 18.027], [7.188, 2.499, 18.648], [4.028, 2.523, 18.628], [5.555, 1.111, 18.74], [0.346, 3.663, 22.865], [7.076, 7.725, 18.361], [5.593, 7.769, 22.442], [0.342, 10.356, 21.336], [7.5, 4.05, 17.423], [7.342, 3.663, 22.867], [0.379, 2.754, 18.986], [0.342, 8.917, 22.865], [9.091, 1.269, 20.855], [1.977, 2.935, 17.096], [3.751, 4.009, 17.346], [3.784, 0.104, 19.249], [2.247, 5.492, 17.152], [9.213, 1.506, 18.706], [8.966, 6.713, 18.706], [9.092, 7.769, 22.443], [9.094, 6.52, 20.858], [3.845, 6.473, 22.814], [5.593, 2.518, 22.441], [5.591, 1.268, 20.856], [0.343, 1.223, 22.808], [2.042, 1.45, 18.667], [7.341, 8.914, 22.866], [5.603, 5.047, 17.27], [5.591, 6.516, 20.858], [0.09, 0.023, 14.832], [9.093, 2.518, 22.441], [2.092, 7.77, 22.446], [9.279, 2.921, 17.104], [7.433, 0.004, 19.195], [0.344, 5.108, 21.343], [5.594, 9.24, 21.05], [3.844, 5.107, 21.341], [7.344, 1.222, 22.813], [0.442, 9.467, 16.757], [7.344, 5.105, 21.34], [2.092, 6.52, 20.861], [2.093, 2.518, 22.438], [7.344, 10.356, 21.339], [3.843, 3.664, 22.866], [1.997, 0.264, 17.033], [2.275, 1.71, 14.815], [0.329, 2.683, 13.6], [3.307, 9.344, 17.895], [1.544, 6.338, 15.417], [6.978, 3.105, 15.795], [5.451, 0.031, 12.952], [8.749, 1.697, 14.819], [4.548, 4.016, 11.491], [9.017, 5.433, 17.215], [7.433, 4.613, 12.06], [0.41, 1.778, 11.417], [5.542, 9.923, 15.286], [4.394, 2.782, 15.858]]}, "structure_after_r2SCAN": {"cell_angstrom": [10.5, 10.5, 28.0], "elements": "Si O O O O Si Si O O O Si O Si O O Si Si O Si Si O O O O O O O Si O O Si O O O O O O O Si O Si Si O O Si O Si O O O O Si O O O O Si O O O Si O O Si O O Si O O Si Si Si O O O O Hf O O Hf Hf O O O O O Hf O O O O O Hf O O O Hf O O O O O O Hf O O Hf Hf Hf O O O O O Hf O O Hf Hf Hf O O Hf O O Hf O O O O Hf Hf O O Hf O Hf O Hf Hf O Hf Hf O O Sr O Li Li O Li Sr O O Sr Sr Li O", "tags": "11111010010010001101010101001101001111001001101010010010000111100101101111211121121112111212112221221111212212122111111222222121212211222212222211111111111111", "positions_angstrom": [[10.869, 4.077, 13.635], [7.688, 8.734, 14.986], [3.018, 8.747, 9.949], [7.34, 9.253, 12.321], [0.896, 5.386, 12.648], [1.683, 9.349, 5.856], [9.125, 6.983, 9.505], [3.358, 4.165, 8.452], [4.925, 0.256, 5.613], [8.517, 8.315, 10.139], [9.61, 0.079, 6.04], [5.833, 0.377, 8.08], [4.602, 2.321, 11.043], [0.012, 7.313, 8.732], [5.95, 8.423, 5.284], [5.747, 9.278, 8.35], [7.63, 1.915, 9.9], [4.42, 1.225, 12.161], [7.364, 8.308, 6.128], [6.211, 2.267, 14.598], [2.105, 6.207, 7.699], [1.014, 7.733, 11.277], [8.967, 1.576, 5.862], [8.656, 2.684, 10.84], [4.511, 8.769, 7.405], [5.55, 8.633, 9.793], [7.072, 8.589, 7.711], [4.584, 9.181, 5.811], [7.67, 0.291, 10.193], [1.885, 9.911, 12.176], [1.116, 0.447, 8.161], [9.301, 3.906, 13.408], [8.209, 4.13, 6.552], [3.106, 8.949, 5.133], [4.936, 8.497, 14.229], [4.539, 5.785, 13.6], [6.085, 2.441, 10.238], [9.323, 7.746, 13.187], [8.014, 2.541, 6.784], [8.266, 6.064, 8.453], [5.148, 7.261, 13.293], [0.682, 6.831, 7.328], [0.907, 7.991, 6.249], [9.735, 10.163, 11.804], [7.806, 8.143, 13.499], [1.533, 2.036, 8.146], [8.384, 9.645, 11.12], [8.243, 2.182, 8.356], [1.538, 5.302, 10.138], [2.145, 10.183, 7.168], [6.48, 2.259, 6.376], [1.734, 9.208, 10.76], [10.131, 0.107, 7.598], [10.202, 5.732, 6.672], [0.787, 4.506, 15.106], [7.892, 6.78, 5.959], [8.597, 5.654, 6.903], [3.987, 2.076, 7.186], [8.492, 9.428, 5.72], [9.583, 5.995, 10.743], [4.432, 4.201, 13.302], [3.936, 6.379, 9.561], [5.936, 3.476, 13.484], [5.31, 1.259, 6.817], [0.48, 10.253, 5.162], [3.471, 2.017, 9.843], [3.064, 2.584, 8.384], [1.102, 10.314, 9.673], [4.467, 7.561, 11.829], [2.675, 5.5, 9.019], [4.258, 7.778, 10.299], [0.652, 6.102, 11.256], [0.718, -0.15, 18.663], [6.174, 10.114, 16.82], [2.496, 8.912, 20.629], [4.49, 7.375, 17.994], [7.932, 9.123, 17.032], [6.8, 6.891, 13.122], [9.494, 8.912, 20.627], [0.527, 8.841, 13.416], [2.716, 6.428, 18.346], [4.246, 8.585, 22.441], [4.234, 4.885, 18.783], [1.251, 7.911, 14.933], [9.779, 8.043, 17.296], [2.492, 0.939, 20.427], [0.771, 3.924, 17.079], [0.739, 5.324, 18.688], [7.765, 4.994, 18.822], [5.995, 3.66, 20.627], [6.697, 0.885, 13.988], [9.496, 3.664, 20.631], [5.909, 6.092, 18.322], [3.405, 3.705, 14.416], [4.245, 0.893, 22.382], [0.744, 6.145, 22.392], [4.247, 10.024, 20.911], [9.424, 0.002, 16.691], [7.745, 6.144, 22.387], [2.496, 3.663, 20.626], [1.933, 8.011, 17.638], [7.582, 2.201, 18.242], [4.384, 2.27, 18.164], [5.905, 0.886, 18.312], [0.748, 3.334, 22.44], [7.462, 7.386, 17.976], [5.995, 7.439, 22.017], [0.744, 10.026, 20.912], [7.902, 3.775, 17.051], [7.744, 3.334, 22.442], [0.783, 2.43, 18.631], [0.744, 8.587, 22.44], [9.493, 0.94, 20.43], [2.33, 2.605, 16.684], [4.095, 3.678, 16.744], [4.183, -0.187, 18.826], [2.629, 5.202, 16.759], [9.596, 1.228, 18.32], [9.345, 6.415, 18.323], [9.494, 7.44, 22.018], [9.496, 6.191, 20.433], [4.246, 6.143, 22.389], [5.994, 2.188, 22.017], [5.993, 0.939, 20.431], [0.745, 0.893, 22.384], [2.484, 1.155, 18.243], [7.743, 8.585, 22.442], [5.984, 4.709, 16.8], [5.993, 6.187, 20.434], [0.469, -0.169, 14.611], [9.495, 2.188, 22.016], [2.494, 7.441, 22.021], [9.676, 2.644, 16.753], [7.824, -0.293, 18.813], [0.745, 4.778, 20.918], [5.996, 8.91, 20.625], [4.246, 4.777, 20.916], [7.746, 0.892, 22.388], [0.825, 9.26, 16.555], [7.746, 4.775, 20.915], [2.494, 6.191, 20.436], [2.495, 2.188, 22.013], [7.746, 10.026, 20.914], [4.245, 3.334, 22.441], [2.47, -0.019, 16.629], [2.775, 1.242, 14.364], [0.993, 2.623, 13.213], [3.794, 9.041, 17.413], [1.926, 6.046, 15.135], [7.475, 2.897, 15.357], [5.811, 0.028, 12.592], [9.218, 1.454, 14.515], [4.233, 3.829, 11.668], [9.393, 5.157, 16.84], [7.651, 4.612, 12.066], [0.384, 1.797, 11.155], [5.974, 9.79, 15.015], [4.993, 2.136, 15.634]]}, "run_times": ["melt and quench of 2 cells with the learned potential PET-MAD, 64 runs (158 atoms): 2,682 to 5,552 s each on 4 vCPUs (AMD EPYC, Intel Xeon).", "r²SCAN relaxation, 128 runs (158 atoms): 75 to 1,528 s each on 16 vCPUs (AMD EPYC, Intel Xeon).", "HSE06 single point, 4 runs (158 atoms): 374 to 922 s each on 16 vCPUs (AMD EPYC, Intel Xeon)."]}